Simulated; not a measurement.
{"formula": "CoSO4", "space_group": "P3_121", "property": "relaxed structure and formation energy", "method": {"name": "r²SCAN+U (U = 2.3 eV on Co)", "program": "dft", "known_error": "On oxides and halides with a U in our tests, it missed measured formation enthalpies by 0.03 eV per atom and volumes by 1% on average. Its competing phases and elements may have used any of our builds. Put on one zero, their energies agreed within 0.13 meV per atom in nine of ten, but about one magnetic run in fifty ended in another state."}, "notes": ["A learned potential took the relaxation's first steps, and DFT finished it. No distortion of lower symmetry was looked for, except any that an order of spins or orbitals brings, so the crystal may be unstable against one.", "The hull is built from a list of measured and predicted phases of these elements, in the same method. Most of those were relaxed by a learned potential and then loosely by DFT, which in a few left the potential's cell as it was.", "The energies of the metals with a U, and of O₂, F₂ and Cl₂, each have a shift that is fitted to measured formation enthalpies.", "A label such as O1 counts that element's sites, in the structure's order.", "The formation energy is relative to Co's fitted energy, orthorhombic S₈ and O₂'s fitted energy.", "Its gap is called direct or indirect in the zone of the magnetic cell, which is twice as large as the crystal's primitive cell and folds its bands.", "In our tests on oxides, the gap in r²SCAN with a U missed measured ones by 0.5 eV on average, and was about as often too wide as too narrow.", "r²SCAN+U can choose the wrong magnetic order, or give one to a crystal that really has none."], "caution": "Some of these results are doubtful; see the notes after them.", "values": {"formation_energy_eV_per_atom": -1.511, "energy_above_hull_meV_per_atom": 42, "band_gap_eV": 4.0, "gap_is_direct": false, "least_direct_gap_eV": 4.02, "density_g_per_cm3": 3.25, "volume_Å3_per_atom": 13.21, "magnetic_order": "antiferromagnetic", "kind_of_order_is_decided_in_this_method": true, "net_moment_μB_per_formula_unit": 0.0, "dimensions_of_bonding": 3, "is_polar": false, "nearest_neighbours_Å": {"S–O": 1.48, "Co–O": 1.96}, "neighbours": {"Co": "4 O (2 at 1.96 and 2 at 1.97 Å) [CoO₄ tetrahedron, angles 100 to 124°]", "S": "4 O at 1.48 Å", "O1": "1 S at 1.48 Å and 1 Co at 1.97 Å (S–O–Co 130°)", "O2": "1 S at 1.48 Å and 1 Co at 1.96 Å (S–O–Co 128°)"}, "lowest_mixture_of_other_formulas": [{"formula": "CoS2O7", "space_group": "P-1", "share_of_atoms": 0.833, "formation_energy_eV_per_atom": -1.473, "structure_is_from": "our own calculations"}, {"formula": "CoO", "space_group": "P6_3mc", "share_of_atoms": 0.167, "formation_energy_eV_per_atom": -1.233, "structure_is_from": "the Materials Project"}], "energy_above_that_mixture_meV_per_atom": -79}, "measured": ["Measured on CoSO4 (phase not stated): density 3.71 g/cm³ (298 K).", "Measured on CoSO4 (phase not stated): density 3.71 g/cm³ (given as specific gravity).", "Measured on CoSO4 (Cmcm): formation enthalpy -888 kJ/mol (powder, 298.15 K, calorimetry).", "Measured on CoSO4 (orthorhombic): formation enthalpy -868.2 kJ/mol (298 K).", "Measured on CoSO4 (phase not stated): formation enthalpy -888.3 kJ/mol (298 K).", "Measured on CoSO4 (Pnma): volume 11.45 Å³/atom (diffraction)."], "structure": {"cell": {"a": 4.879, "c": 11.536}, "sites": [["Co", "3a", 0.4641, 0, "1/3"], ["S", "3b", 0.4556, 0, "5/6"], ["O", "6c", 0.062, 0.6592, 0.2694], ["O", "6c", 0.1406, 0.7233, 0.8079]], "relaxed_in": "r²SCAN+U (U = 2.3 eV on Co)", "before_relaxation": {"source": "a calculated one from the Alexandria database", "space_group": "P3_121", "cell": {"a": 5.028, "c": 11.663}, "sites": [["Co", "3a", 0.4698, 0, "1/3"], ["S", "3b", 0.4665, 0, "5/6"], ["O", "6c", 0.0771, 0.6739, 0.2673], ["O", "6c", 0.1603, 0.7341, 0.803]]}}, "notes_on_the_results": {"notes": ["Through its 4 O, Co shares corners with 4 S. Through its 4 O, S shares corners with 4 Co.", "The crystal lies 42 meV per atom above another structure of this formula, one from the Materials Project in space group Cmcm. That structure has a formation energy of −1.553 eV per atom and 11.2 Å³ per atom, and is listed with 12 atoms in its primitive cell. On its own mesh of k-points, that structure's gap is 3.7 eV in r²SCAN+U (a full calculation may find another magnetic order, and a gap that differs by about 1 eV). The Materials Project or the COD lists a sample in that space group.", "The CoO in the mixture lies 4 meV per atom below its usual form, which is in space group Fm-3m (COD 1533087).", "Occupations of the d shells' natural orbitals, out of 1 for each spin, with U = 2.3 eV on Co: Co, majority 1.00 × 3, 0.99 × 2 and minority 1.00, 0.99, 0.10, 0.08, 0.06.", "The electrons with a U may settle in several states, and this is the lowest that a search found in this cell."]}, "run_times": {"relaxation_and_ground_state": ["The learned potential PET-OMat, first guess at the structure, which DFT may not use (18 atoms): 13 s on 4 vCPUs (Intel Xeon).", "r²SCAN+U single point, 8 runs: from 10 s (18 atoms, 36 k-points, spin-polarised, light settings) to 19 s (18 atoms, 50 k-points, spin-polarised) on 4 vCPUs (AMD EPYC), summing to 1.8 min.", "r²SCAN+U single point, 10 runs (spin-polarised): from 8 s (36 atoms, 16 k-points, light settings) to 1.8 min (36 atoms, 128 k-points) on 16 vCPUs (AMD EPYC), summing to 4.1 min.", "r²SCAN+U search for the lowest filling of the orbitals, 2 runs (spin-polarised, light settings): 19 s (36 atoms, 6 k-points) and 55 s (18 atoms, 9 k-points) on 4 vCPUs (AMD EPYC).", "r²SCAN+U relaxation (18 atoms, 50 k-points, spin-polarised, 7 steps): 18 s on 16 vCPUs (AMD EPYC).", "r²SCAN+U single point with band energies, 2 runs (36 atoms, 128 k-points, spin-polarised): 81 s (bands at 47 k-points) and 2.0 min (bands at 74 k-points) on 16 vCPUs (AMD EPYC).", "Together these used 2.3 vCPU-hours."]}}